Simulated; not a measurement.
{"fragment": "CCH2OH", "formula": "C2H3O", "face": "Ir(111)", "about": "Part of a network of reactions for the thermal atomic layer deposition of Ir on itself. The slab was cut from the crystal at rev-vdW-DF2's lattice (a = 3.859 Å), and is 11.1 Å thick, with its lowest 67% of atoms held. In rev-vdW-DF2's tests of this slab with Cl, CO and an adatom, a finer k-mesh than the energies' moved an energy of adsorption by up to 0.02 eV (1.0%), a wider cell (where the site was the same) by 0.05 eV (2.3%), and more held layers by 0.06 eV (2.9%), where the percentages are of those energies' mean size.", "method": "Plane-wave PAW DFT. rev-vdW-DF2 made the structures and vibrations, from starts that learned potentials proposed, and r²SCAN+rVV10, optB88-vdW and RPBE are single points on those structures. optB88-vdW is close kin to rev-vdW-DF2, so their agreement shows little, and RPBE has no dispersion, so it binds large fragments too weakly. A star marks what is adsorbed. Each fragment is alone in its cell on a clean face, where a film that grows is crowded and rough. Energies are electronic, with no zero-point energy unless they say so. The slab is Ir96, with its lowest 64 atoms held, in a cell of 1.03 nm² by 27.5 Å, with a dipole correction. Its k-mesh is 2×2 shifted for structures and 3×3 shifted for energies, which are extrapolated from a Gaussian smearing of 0.2 eV. Each energy had a search for lower electronic states. rev-vdW-DF2's also tested for a magnet, and the other methods have spin only where it found one. Free molecules and solids were relaxed in rev-vdW-DF2 too, in cells and meshes of their own, and each method has one cutoff for them and the slab. Atoms count as bonded within 1.22 times the sum of their covalent radii plus 0.1 Å, and hollows of different stacking aren't told apart. Wavenumbers are with the slab held still, so by the reduced mass the stretch of a bond to one of its atoms is too low, by up to about half where that atom is much the lighter.", "search": "The learned potential PET-MAD relaxed 112 starts, which were made by docking it at random sites. It then tried 64 changes to the lowest. Another learned potential relaxed 144 more starts. DFT relaxed 3 of the proposed structures.", "known_errors": ["Against 9 binding energies of H, O and small molecules on Ru, Rh and Ir, derived from measurements, the mean absolute error was 0.33 eV (29% of the mean size) in rev-vdW-DF2, 0.49 (43%) in r²SCAN+rVV10, 0.33 (29%) in optB88-vdW and 0.29 (25%) in RPBE. In rev-vdW-DF2, all of them were too strong. RPBE's error is mostly that of NH₃ and two alkanes, which it binds too weakly or not at all. In rev-vdW-DF2, 7 differences between them of over 0.2 eV (0.61 on average) were 25% off, and 100% had the right sign. So rev-vdW-DF2 missed our pass mark (0.2 eV and 25%, with differences under 50% off and 85% right in sign). Trends between faces are barely tested. No measured case had a halogen, a precursor or a large ligand, or was on Mo or a compound.", "A random 75 early fragments were searched again, about three times as hard and from another seed. In rev-vdW-DF2 that found a state over 0.1 eV lower (3% of a mean formation energy) in 6 of them, by at most 0.8 eV. The larger ones among them had had about 50 to 65 starts on PET-MAD, where later ones have 112."], "first_starts_that_became_something_else_on_PET-MAD": {"CHCHOH*": 3}, "formation_energy_eV": {"reaction": "2 CH4(g) + H2O(g) → CCH2OH* + 3.5 H2(g)", "rev-vdW-DF2": 1.6, "r²SCAN+rVV10": 1.72, "optB88-vdW": 1.63, "RPBE": 2.53, "range": "0.93 eV, 50% of their mean size (0.12 eV without RPBE)", "signs": "agree"}, "in_rev-vdW-DF2": {"bonded": "C to 3 Ir", "bonds_to_the_slab_Å": {"C1–Ir(s)": [2.02, 2.03, 2.03]}, "own_bonds_Å": {"C1–C2": 1.51, "C2–H3": 1.1, "C2–H4": 1.11, "C2–O5": 1.42, "O5–H6": 0.98}, "bader_charge_e": -0.26, "bader_charges_e": {"C1": -0.39, "C2": 0.54, "H3": 0.05, "H4": 0.03, "O5": -1.03, "H6": 0.54}, "work_function_eV": {"clean": 5.75, "with_it": 5.69}, "d_band_centre_of_the_bonded_atoms_when_clean_eV": -2.13, "largest_move_of_a_slab_atom_Å": 0.1, "wavenumbers_cm-1": "53 83 155 241 326 417 430 603 906 993 1043 1148 1275 1343 1409 2880 2973 3583", "poses_and_their_eV_above_it_on_the_structures_mesh": [["C to 3 Ir", 0.0], ["C to 3 Ir", 0.1]], "structure_Å": "C1 0.00 0.00 1.29; C2 -0.04 -0.07 2.79; H3 0.91 0.31 3.20; H4 -0.85 0.60 3.15; O5 -0.19 -1.40 3.28; H6 -0.99 -1.77 2.86; Ir(s) -1.42 -0.80 0.07; Ir(s) 1.41 -0.81 0.07; Ir(s) -0.01 1.63 0.08"}, "run_times": ["a search for a fragment's poses with the learned potential PET-MAD (102 atoms): 757 s on 16 vCPUs (AMD EPYC).", "relaxations with a learned potential, and not DFT (102 atoms): 23 s on one shared H100.", "rev-vdW-DF2 relaxation of a slab, 4 runs (96 to 102 atoms): 58 to 241 s each on 16 vCPUs (AMD EPYC).", "rev-vdW-DF2 single point on a slab, with a search for lower electronic states, 3 runs (96 to 102 atoms): 30 to 731 s each on 16 vCPUs (AMD EPYC).", "r²SCAN+rVV10 single point on a slab, with a search for lower electronic states, 2 runs (96 to 102 atoms): 206 to 334 s each on 16 vCPUs (AMD EPYC).", "optB88-vdW single point on a slab, with a search for lower electronic states, 2 runs (96 to 102 atoms): 52 to 229 s each on 16 vCPUs (AMD EPYC, Intel Xeon).", "RPBE single point on a slab, with a search for lower electronic states, 2 runs (96 to 102 atoms): 39 to 82 s each on 16 vCPUs (AMD EPYC).", "rev-vdW-DF2 force constants of an adsorbate by finite differences in the DFT code (102 atoms): 1,256 s on 16 vCPUs (AMD EPYC)."]}